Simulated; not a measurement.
{"formula": "VFe2Pd5", "space_group": "Pbam", "property": "magnetocrystalline anisotropy and orbital moments", "method": {"name": "r²SCAN with spin–orbit coupling, in the projected form, by second variation, summed by tetrahedra, without the spins' canting", "program": "dft", "known_error": "On 20 ferromagnetic metals in our tests, given their measured structures and orders, it had the measured easy direction for 16 and the anisotropy constant within a factor of two for 10, but another order can reverse its sign. r²SCAN has no unique form for spins that can tilt. On 60 random magnets with small cells, in the DFT code but with smearing, older PAW data and coarser k-meshes, the spin–orbit part in its multicollinear form, which we trust less, differed from the projected form's by a median of 21%, and had the other sign for 6."}, "notes": ["In the calculated order, spins are opposed in all of the Fe–V pairs at 2.74 Å and in none of the Fe–Fe pairs at 3.82 Å. The real crystal's pattern can be another.", "The anisotropy field is 2K/M, the magnetic hardness is √(K/μ₀M²), and the bound on the energy product is for a coercivity as large as that field.", "The anisotropy is for 0 K, and includes the dipolar energy. We haven't tested the orbital moments against measurements.", "An element's sites are numbered as they come in the structure.", "The remaining notes are on the crystal's structure and ground state.", "r²SCAN puts the magnetic metals Cr, Fe and Co too low in energy beside many of their compounds, so one that has been made can seem unstable, most of all where that element is among its competing phases.", "r²SCAN can give a metal moments that are too large, or that the real one lacks, and can choose the wrong order."], "caution": "Some of these results are doubtful; see the notes after them.", "structure": {"cell": {"a": 5.435, "b": 10.874, "c": 3.851}, "sites": [["V", "2a", 0, 0, 0], ["Fe", "4h", 0.2438, 0.3739, 0.5], ["Pd", "2c", 0, 0.5, 0], ["Pd", "4g", 0.0121, 0.7548, 0], ["Pd", "4h", 0.2397, 0.1196, 0.5]], "relaxed_in": "r²SCAN", "starting_structure": "a calculated one from the Alexandria database"}, "values": {"anisotropy_constant_MJ_per_m3": 0.14, "anisotropy_energy_meV_per_magnetic_atom": 0.033, "easy_axis": "b", "hard_axis": "a", "direction_is_clear_of_the_k_point_error": true, "anisotropy_field_T": 0.68, "magnetic_hardness_parameter": 0.81, "bound_on_the_energy_product_kJ_per_m3": 53, "spin_magnetisation_T": 0.51, "orbital_moments_μB": {"spins along b": {"V": -0.011, "Fe": 0.062, "Pd1": 0.019, "Pd2": 0.024, "Pd3": 0.023}, "spins along c": {"V": 0.008, "Fe": 0.057, "Pd1": 0.026, "Pd2": 0.025, "Pd3": 0.021}}}, "ground_state": {"method": "r²SCAN", "program": "dft", "energy_above_hull_meV_per_atom": 21, "magnetic_order": "ferrimagnetic"}, "notes_on_the_results": {"notes": ["Spin–orbit coupling is added to the collinear state by second variation. In r²SCAN the spin moments within atomic spheres are V −2.06, Fe 3.38, Pd1 0.19, Pd2 0.22, Pd3 0.17 μB. The magnetic atoms are taken to be those of V and Fe.", "The easiest direction is b. Spins along c cost 0.0327 meV per magnetic atom more, and along a, the hardest, 0.0468. The barrier between the first two is K = 0.138 MJ/m³, to within about 0.042 from the k-points and how they are summed.", "In meV per magnetic atom, the energy along c less that along b is made of +0.0024 from spin–orbit coupling in second variation with smearing, +0.0199 from removing the smearing and +0.0105 from the dipolar fields between the atoms (without a sample's shape). Half the change in each element's spin–orbit energy is V +0.0054, Fe +0.0646, Pd −0.0616. That splits what two elements cause together equally between them, and would add up to the first part if second order were exact. The shares leave out what removing the smearing adds, so they are at best a rough guide to which element causes the anisotropy.", "Orbital moments are means over a site's atoms, projected on orthogonalised (Löwdin) atomic orbitals, in second variation, and positive where parallel to the atom's spin.", "The elements' parts nearly cancel, so second variation may be far off a self-consistent result.", "The dipolar part is summed over the spin density of the run without spin–orbit coupling. It leaves out each atom's field on itself, taking an atom to be all the points that lie nearest to it. With touching spheres as the atoms, it would be +0.0113 meV per magnetic atom, in place of +0.0105.", "In its projected form, r²SCAN sees the spin density only along the direction that is being tested, so a tilt of the spins away from that direction has no exchange field. Symmetry lets the spins cant when they lie along some of these directions. The projected form leaves out the energy of that canting, which can exceed the whole anisotropy, and reverse its sign.", "The finest k-mesh has 1,728 points. The directions' energies are summed on it by tetrahedra, which have no smearing but converge more slowly with the k-mesh. The density, the spin and orbital moments and the elements' shares have a Gaussian smearing of 0.1 eV. The PAW data and the cutoff, of 561 eV, are the defaults of the DFT code."]}, "run_times": {"this_property": ["r²SCAN single point (16 atoms, 216 k-points, spin-polarised): 26 s on 8 vCPUs (Intel Xeon).", "NumPy and SciPy, dipolar sum over the spin density: 4 s on 8 vCPUs (Intel Xeon).", "r²SCAN single point with force-theorem magnetic anisotropy, continued from the converged state (16 atoms, 216 k-points, 1,728-point k-mesh for the non-self-consistent bands, spin-polarised): 4.5 min on 8 vCPUs (Intel Xeon).", "Together these used 40 vCPU-minutes."]}}